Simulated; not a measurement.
{"formula": "La8Cu3O16", "space_group": "P1", "property": "surface energy and band edges", "of": {"face": "(0 1 0)", "terminations": ["2 O, with La at 0.54 Å beneath it as cut", "O, with LaO at 0.57 Å beneath it as cut"]}, "method": {"name": "r²SCAN on a slab, with HSE06 for the band edges that are marked so", "program": "dft", "known_error": "Magnets with a gap are untested, and on ten faces of other crystals ionisation energies were on average 0.8 eV too low in r²SCAN and 0.4 eV off in HSE06, and up to 1.7 and 1.1 too low."}, "notes": ["The slab was started in the crystal's magnetic order, and no other was tried at the face.", "The band edges given are the crystal's own.", "The surface stress is rough: in our test on one face of a metal, it went from 0.8 to 1.9 N/m with the mesh and the thickness.", "The moments are sizes, for each element's outermost atoms, however deep those lie. Each is within a sphere whose radius is about 0.4 of its atom's shortest bond, so a change in that bond at the face changes the value by that alone.", "The cut parts a slightly buckled plane of atoms, and a face that ends in the whole plane can have very different values.", "The cut breaks 23.8 La–O (2.55 to 2.87 Å) and 3.4 Cu–O (1.84 to 2.42 Å) bonds per nm², for the two new faces together.", "The slab's two sides differ, so its energy and stress are their means, and any pair of numbers is in the order of the terminations.", "The slab's atoms weren't shaken in DFT, so any distortion that orders the orbitals at the face may have been missed. In our tests with a U on six faces whose ions have a choice of orbitals, shaking lowered two surface energies, by 12 and 23%.", "The slab is bare and stoichiometric. A learned potential (PET-OMat) chose its cut and starting positions, from which r²SCAN relaxed it, with its middle held. A reconstruction may have been missed.", "The remaining notes are on the crystal's structure and ground state.", "r²SCAN can choose the wrong magnetic order, or give one to a crystal that really has none."], "caution": "Some of these results are doubtful; see the notes after them.", "values": {"mean_surface_energy_J_per_m2": 0.91, "ionisation_energy_eV": [4.51, 3.65], "electron_affinity_eV": [4.24, 3.39], "ionisation_energy_hse06_eV": [5.3, 4.36], "electron_affinity_hse06_eV": [4.13, 3.18], "work_function_eV": [4.41, 3.56], "mean_tensile_surface_stress_averaged_over_directions_N_per_m": 0.0, "outer_atoms_move_out_from_slab_middle_A": [{"O": {"least": -0.39, "greatest": 0.15}}, {"O": -0.34}], "moment_within_spheres_of_topmost_atoms_μB": [{"Cu": 0.28}, {"Cu": 0.13}], "their_moment_within_spheres_in_the_crystal_μB": [{"Cu": 0.01}, {"Cu": 0.37}]}, "structure": {"cell": {"a": 7.092, "b": 7.483, "c": 8.355, "alpha": 116.67, "beta": 96.7, "gamma": 105.22}, "sites": [["La", "1a", 0, 0, 0], ["La", "1a", -0.0017, 0.4815, 0.9964], ["La", "1a", 0.0009, 0.2417, 0.4864], ["La", "1a", 0.0072, 0.7248, 0.4841], ["La", "1a", 0.5479, 0.2027, 0.1345], ["La", "1a", 0.5516, 0.6879, 0.1378], ["La", "1a", 0.5547, 0.449, 0.6226], ["La", "1a", 0.5581, 0.934, 0.6244], ["Cu", "1a", 0.2778, 0.7157, 0.8116], ["Cu", "1a", 0.2766, 0.2145, 0.8093], ["Cu", "1a", 0.2775, 0.9648, 0.3106], ["O", "1a", 0.2731, 0.8382, 0.0595], ["O", "1a", 0.2792, 0.7246, 0.3102], ["O", "1a", 0.2819, 0.4703, 0.8113], ["O", "1a", 0.2733, 0.96, 0.8094], ["O", "1a", 0.2805, 0.5954, 0.5697], ["O", "1a", 0.2734, 0.3367, 0.0536], ["O", "1a", 0.2755, 0.2052, 0.3111], ["O", "1a", 0.2821, 0.0897, 0.5591], ["O", "1a", 0.6428, 0.0979, 0.3965], ["O", "1a", 0.6454, 0.8563, 0.8952], ["O", "1a", 0.6348, 0.3466, 0.9043], ["O", "1a", 0.6499, 0.6065, 0.4044], ["O", "1a", 0.9047, 0.3286, 0.2191], ["O", "1a", 0.9107, 0.8222, 0.2163], ["O", "1a", 0.9104, 0.5675, 0.7111], ["O", "1a", 0.9204, 0.0864, 0.7212]], "relaxed_in": "r²SCAN", "starting_structure": "a calculated one from the Materials Project", "slab": {"atoms": 162, "thickness_A": 18.8, "surface_cell": {"a": 8.36, "b": 14.18, "gamma": 96.7}}}, "ground_state": {"method": "r²SCAN", "program": "dft", "energy_above_hull_meV_per_atom": 45, "magnetic_order": "antiferromagnetic"}, "notes_on_the_results": {"notes": ["The slab has next to no gap. That may be because its faces have states of their own or charge passes between them, but also because its d or f electrons have filled other orbitals than in the crystal, so all its values are doubtful.", "HSE06 was run on a mesh that is coarse for a slab with no gap, so its band edges are less sure.", "Another cut of this face, which the learned potential puts about as low or lower, wasn't calculated to the end or failed a check.", "The remaining notes are on the crystal's structure and ground state.", "Without a U, the gap in r²SCAN of a compound with moments on an open d shell can be several times too narrow."]}, "run_times": {"this_property": ["The learned potential PET-OMat, first guess at the structure, which DFT may not use (54 atoms): 17 s on 4 vCPUs (AMD EPYC).", "The learned potential PET-OMat, screening and relaxations of candidate slabs, 6 runs: from 10 s (at most 96 atoms) to 21 min (at most 200 atoms, 11 faces) on 16 vCPUs (AMD EPYC), summing to 33 min.", "r²SCAN single point, 15 runs (spin-polarised): from 77 s (108 atoms, 4 k-points, cell with vacuum) to 15 min (162 atoms, 12 k-points, cell with vacuum) on 16 vCPUs (AMD EPYC), summing to 95 min.", "r²SCAN single point, 10 runs (spin-polarised): from 4.1 min (54 atoms, 308 k-points) to 19 min (162 atoms, 28 k-points, cell with vacuum) on 32 vCPUs, summing to 1.9 h.", "r²SCAN relaxation in a fixed cell, 6 runs (spin-polarised, cell with vacuum): from 4.2 min (108 atoms, 6 k-points, 6 steps) to 14 min (162 atoms, 6 k-points, 8 steps) on 16 vCPUs (AMD EPYC), summing to 54 min.", "r²SCAN relaxation in a fixed cell (162 atoms, 20 k-points, spin-polarised, cell with vacuum, 7 steps): 17 min on 32 vCPUs (AMD EPYC).", "r²SCAN single point with band energies (162 atoms, 35 k-points, bands at 17 k-points, spin-polarised, cell with vacuum): 20 min on 32 vCPUs (AMD EPYC).", "r²SCAN single point with band energies, 4 runs (spin-polarised): from 26 s (54 atoms, 12 k-points, bands at 1 k-point) to 20 min (162 atoms, 12 k-points, bands at 17 k-points, cell with vacuum) on 16 vCPUs (AMD EPYC), summing to 37 min.", "HSE06 single point with band energies (54 atoms, 12 k-points, bands at 5 k-points, spin-polarised): 3.1 min on 32 vCPUs (AMD EPYC).", "HSE06 single point, out of memory (108 atoms, 6 k-points, spin-polarised, cell with vacuum): 54 s on 16 vCPUs (AMD EPYC).", "HSE06 single point, 2 runs (108 atoms, 4 k-points, spin-polarised, cell with vacuum): 7.5 to 7.7 min each on 32 vCPUs (AMD EPYC).", "Together these used 149 vCPU-hours.", "These runs were for 5 cuts of its faces together."]}}